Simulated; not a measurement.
{"property": "capture of carriers at a defect's level", "host": "monoclinic HfO₂", "formula": "HfO2", "space_group": "P2_1/c", "defect": "C on a site of O", "symbol": "C_O", "level": "(-1/-2)", "lies_on": "site 1 of O's 2 kinds (4 Hf at a mean 2.20 Å in the crystal)", "series": ["Capture at the levels of C_O in monoclinic HfO₂", "Capture at the (-1/-2) level of C_O in monoclinic HfO₂, alone and with a neighbouring defect", "Capture at the (-1/-2) level of defects on a site of O in monoclinic HfO₂", "Capture at the (-1/-2) level of C on an anion's site, in several hosts"], "method": "Every value is calculated by DFT, and not measured, in our plane-wave PAW DFT code. Each is under its method's name: the screened hybrid HSE06; DD-r²SCAN, which is r²SCAN with a share of 1/ε∞ = 0.22 of unscreened exact exchange; the middle-range hybrid HISS; or plain r²SCAN, whose gap is too narrow. The cell has 144 sites, on r²SCAN's lattice, with one mean-value k-point and smooth cutoffs centred on 510 eV (HSE06 and HISS) and 540 eV (DD-r²SCAN and r²SCAN). Each charge's start came from a search of many sites, shapes and spins in r²SCAN and HSE06, on an earlier build. HSE06 relaxed those starts. To find two states that a downhill path joins, one charge's structure is then given the other charge and relaxed. Each method relaxed both states at those spins, and followed each along the line through the minima, with closed shells kept unpolarised. Lower electronic states were searched for at both minima's structures, and not at the other points. The points take a looser SCF tolerance than the default, which moved a test's energy by under 0.2 meV. Where the carrier leaves its orbital on the defect, the difference of the two curves is extended as a straight line. Levels have Kumagai and Oba's correction (Phys. Rev. B 89, 195205), and count from that method's own band edges. The ions beyond the cell are added, as a second vibration that a point charge displaces, to the relaxation energies, Huang–Rhys factors, light, barriers and cross-sections. Cross-sections follow Alkauskas, Yan and Van de Walle (Phys. Rev. B 90, 075202), on each method's anharmonic curves. All take HSE06's electron–phonon coupling with the bands within 26 meV of the edge, uncorrected for the cell's charge, and a point charge's Sommerfeld factor at HSE06's harmonic mean mass. That analysis is by our own code. There is no spin–orbit coupling, dispersion term, vibrational entropy or narrowing of the gap by vibrations.", "lab_check": {"result": "This kind missed most of the marks that were set before it was compared with measurements. Only its levels passed. The figures are HSE06's, mostly for Si, Ge and GaN, and no gate oxide or silicon nitride was checked.", "levels": "Passed in HSE06 and DD-r²SCAN, and missed in the other two. 55 of 57 were found, and missed by 0.13 eV on average (10% of the gap), and by up to 0.67. DD-r²SCAN's missed by 0.13, HISS's by 0.18 and r²SCAN's by 0.28. Differences within a host missed by 0.14 eV, which is 90% of their mean size, though those over 0.2 eV had the right sign in 93% of pairs. The only three in oxides (Ga₂O₃ and ZnO) were all about 0.4 eV too shallow (34 to 71% of their depth). HSE06's gaps of GaN and AlN are 8% too narrow, and the other hybrids' 5 to 16% too wide. Oxides' gaps may be further off.", "relaxation_energies": "Missed. 20 were too large by 0.17 eV on average (53% of the measured mean), as an offset and not a factor, and the other hybrids' were larger still. In GaN about 0.07 eV of that comes from how the measured ones are defined. Changes within a host were good to 28%, and those over 0.1 eV had the right sign in 96% of pairs. Ten phonon energies were 37% too low, largely as they leave out the ions beyond the cell.", "light": "Missed. All 16 energies were too low, by 0.45 eV on average (17%; DD-r²SCAN's missed by 12% and HISS's by 11%) and by up to 1.3 in ZnO, though changes over 0.2 eV within a host all had the right sign. Ten widths in GaN were within 11% on average, but their order was unreliable.", "cross_sections": "Missed badly. 30 of 44 got a value. The 16 that release under three times their relaxation energy were off by a median factor of 10, and by up to 10⁵. The other 14 were off by a median factor of about 6,000, and by up to 10¹⁰ or more, nearly all too low, as were all 7 at attractive centres.", "barriers": "Missed. The cross-sections' own had a value for only 11, which missed by 0.02 eV on average, or as much as their size. Of the 16 classical barriers on the curves, 8 were under 0.1 eV, and the rest were 0.12 to 2.3 eV. So a high barrier or a small cross-section here doesn't show that the real capture is slow."}, "known_error": "A random sample, of 69 levels of 25 defects, was repeated in HSE06 in a cell about twice as large, at one k-point. In gaps over 2 eV the levels moved by 0.3% of the gap on average, the relaxation energies by 1.5% of their mean and the barriers by 5% of theirs. In narrower gaps those were 1.3%, 7% and 27%, the last mostly in a few cases. Cross-sections typically moved under twofold, but at worst by over 10⁵ (in Ge). By the later, fuller set of those repeats, about one in nine distances between the minima, and one in seven Huang–Rhys factors, moved by 10% or more. Searching 26 crossings in all coordinates changed their barriers by about 20% of their mean, and lowered 5 by over 0.1 eV. In a small cell, VASP's HSE06 repeated 172 sums of the two relaxation energies to 0.3% of their mean in the wider gaps, and to 0.5% in the narrower. In one more it ended in another electronic state, and was 55% higher. A barrier that rests on an extended curve is rough. Searching 61 defects again, with three times the random moves, found a lower state at 7 of their 183 stable charges (4%).", "definitions": "Q is the mass-weighted distance along the straight line from the higher charge's minimum (x = 0) to the lower's (x = 1). A charge's relaxation energy is its energy at the other's structure above its own minimum. Its phonon energy is from the cell's curvature along Q about that minimum, and its Huang–Rhys factor counts the phonons in its relaxation. A barrier on the curves is the least classical energy at which the two states meet, with the carrier at its band's edge. Tunnelling or a crossing off the line can make a real activation energy far lower, and a repulsive centre's field adds to it. Marcus's is (released − λ)²/4λ, for the mean relaxation energy λ, where the two are within twofold. A capture is inverted if it releases more than the final charge's relaxation energy. Light's energies are vertical ones, between the level and that band's edge. They're given where they lie in the gap and both charges keep the carrier on the defect, and don't show that it glows. A width is at half height, for a Gaussian. It takes one vibration along the line for all those in the cell, and so is narrower than they would give wherever soft and stiff ones both take part. A cross-section is for direct capture by many phonons alone, into one final structure, and is the coefficient over √(3kT/m), with the density-of-states mass. It leaves out capture through excited or hydrogen-like states, other vibrations, Auger capture and light, so a real one can be far larger. The carrier is taken to be in its band, though many oxides trap holes by themselves. A host's atom between the sites, with an empty site beside it, has sometimes just swung aside by about 1 Å, with its bonds whole. A small v is a vacancy.", "notes_with_values_in_HSE06_unless_they_name_another_method": ["In this host HSE06 traps a hole with no defect, about 0.11 eV from its band's edge. So a defect binds one only by as much as its level is deeper than that."], "band_gap_eV": {"HSE06": 5.72, "DD-r²SCAN": 6.58, "HISS": 6.58, "r²SCAN": 4.59}, "level_above_valence_band_eV": {"HSE06": 2.98, "DD-r²SCAN": 3.52, "HISS": 3.68, "r²SCAN": 2.27}, "distance_between_the_minima_u½Å": {"HSE06": 2.46, "DD-r²SCAN": 2.49, "HISS": 2.51, "r²SCAN": 2.41}, "longest_move_of_an_atom_Å": {"HSE06": 0.1, "DD-r²SCAN": 0.1, "HISS": 0.1, "r²SCAN": 0.1}, "part_of_each_relaxation_energy_from_ions_beyond_the_cell_eV": 0.28, "states": [{"charge": -1, "net_spin_μB": 1, "structure_in_HSE06": "One C lies on a 4-fold site of O, with 4 Hf at 2.14 to 2.27 Å and 4 O at 2.66 to 2.69 Å.", "relaxation_energy_eV": {"HSE06": 0.96, "DD-r²SCAN": 1.0, "HISS": 1.04, "r²SCAN": 0.9}, "phonon_energy_meV": {"HSE06": 30, "DD-r²SCAN": 31, "HISS": 31, "r²SCAN": 30}, "Huang_Rhys_factor": {"HSE06": 26.0, "DD-r²SCAN": 27.0, "HISS": 27.0, "r²SCAN": 24.0}}, {"charge": -2, "net_spin_μB": 0, "structure_in_HSE06": "One C lies on a 4-fold site of O, with 4 Hf at 2.09 to 2.15 Å and 2 O at 2.63 to 2.68 Å.", "relaxation_energy_eV": {"HSE06": 0.98, "DD-r²SCAN": 1.02, "HISS": 1.05, "r²SCAN": 0.93}, "phonon_energy_meV": {"HSE06": 32, "DD-r²SCAN": 32, "HISS": 33, "r²SCAN": 31}, "Huang_Rhys_factor": {"HSE06": 25.0, "DD-r²SCAN": 26.0, "HISS": 27.0, "r²SCAN": 24.0}}], "electron_capture": {"reaction": "C_O(-1) + e⁻ → C_O(-2)", "centre": "repulsive", "energy_released_eV": {"HSE06": 2.74, "DD-r²SCAN": 3.06, "HISS": 2.9, "r²SCAN": 2.32}, "Marcus's_barrier_eV": {"HSE06": 0.8, "DD-r²SCAN": 1.05, "HISS": 0.82, "r²SCAN": 0.54}, "emitted_light_eV": {"HSE06": 1.75, "DD-r²SCAN": 2.04, "HISS": 1.85, "r²SCAN": 1.39}, "its_width_at_0_K_eV": {"HSE06": 0.5, "DD-r²SCAN": 0.51, "HISS": 0.51, "r²SCAN": 0.49}, "absorbed_light_that_frees_the_carrier_eV": {"HSE06": 3.7, "DD-r²SCAN": 4.06, "HISS": 3.93, "r²SCAN": 3.21}, "direct_multiphonon_cross_section_at_300_K_cm²": {"HSE06": 1.6e-24, "DD-r²SCAN": "under 1e-24", "HISS": "under 1e-24", "r²SCAN": 3.7e-22}, "in_HSE06": {"coupling_eV_per_u½Å": 0.016, "coupling_taken_at": "C_O(-2)", "Sommerfeld_factor_at_300_K": 0.009, "coefficient_at_300_K_cm³_per_s": 1.5e-17, "cross_section_cm²": {"150 K": "under 1e-24", "450 K": 5.1e-23}}}, "hole_capture": {"reaction": "C_O(-2) + h⁺ → C_O(-1)", "centre": "attractive", "energy_released_eV": {"HSE06": 2.98, "DD-r²SCAN": 3.52, "HISS": 3.68, "r²SCAN": 2.27}, "barrier_rests_on_an_extended_curve_in": "HSE06, DD-r²SCAN, HISS and r²SCAN", "Marcus's_barrier_eV": {"HSE06": 1.04, "DD-r²SCAN": 1.57, "HISS": 1.66, "r²SCAN": 0.5}, "emitted_light_eV": {"HSE06": 2.02, "DD-r²SCAN": 2.52, "HISS": 2.64, "r²SCAN": 1.37}, "its_width_at_0_K_eV": {"HSE06": 0.49, "DD-r²SCAN": 0.5, "HISS": 0.51, "r²SCAN": 0.48}, "absorbed_light_that_frees_the_carrier_eV": {"HSE06": 3.97, "DD-r²SCAN": 4.54, "HISS": 4.73, "r²SCAN": 3.2}, "doubts_on_the_cross_section": "In HSE06 the capture releases over three times its relaxation energy, where one vibration gives far too little, and other routes usually take over. The coupling along the line is very weak, as it is where symmetry forbids it, so other vibrations, or a band just past the edge, may carry the capture. An attractive centre often captures much faster through its hydrogen-like states.", "direct_multiphonon_cross_section_at_300_K_cm²": {"HSE06": "under 1e-24", "DD-r²SCAN": "under 1e-24", "HISS": "under 1e-24", "r²SCAN": 4.7e-21}, "in_HSE06": {"coupling_eV_per_u½Å": 0.0011, "coupling_taken_at": "C_O(-1)", "Sommerfeld_factor_at_300_K": 30.0}}, "agreement_between_methods": {"the_level_lies": {"in the gap's upper half": "HSE06, DD-r²SCAN and HISS", "in the gap's lower half": "r²SCAN"}, "the_lower_barrier_on_the_curves_is": {"the electron's": "HSE06, DD-r²SCAN, HISS and r²SCAN"}, "the_electron's_capture_is": {"inverted": "HSE06, DD-r²SCAN, HISS and r²SCAN"}, "the_hole's_capture_is": {"inverted": "HSE06, DD-r²SCAN, HISS and r²SCAN"}, "range_of_λ_among_the_hybrids_as_percent_of_its_mean": 7}, "atoms_in_HSE06": {"orbital_that_takes_the_carrier": "By Löwdin's projections at x = 0.5 and one k-point, which can make like atoms differ, it has 52% on C1 (mostly p), 11% on Hf4 (mostly d) and 5% on Hf1 (mostly d), and 1% on the half of the atoms that is furthest from the defect.", "bonds_and_near_distances_that_change_most_Å_from_-1_to_-2": ["Hf4–C1 2.265 → 2.148", "Hf3–C1 2.203 → 2.117", "Hf2–C1 2.185 → 2.107", "Hf3–O7 2.103 → 2.179", "Hf4–O5 2.070 → 2.139", "Hf1–O6 2.173 → 2.234"], "columns": "atom | place at x = 0, in Å from the defect's middle | move to x = 1, in Å | moments at x = 0 and 1, in μB | Bader charges likewise", "nearest_atoms": ["C1 | 0.00 0.00 0.00 | -0.07 0.01 -0.05 | 0.53 0.00 | -1.61 -1.98", "Hf1 | 0.57 1.52 1.40 | -0.03 -0.08 -0.04 | 0.04 0.00 | 2.64 2.61", "Hf2 | -1.64 -1.09 0.94 | 0.04 0.03 -0.02 | 0.06 0.00 | 2.65 2.61", "Hf3 | 0.99 -1.53 -1.23 | -0.04 0.07 0.06 | 0.03 0.00 | 2.68 2.63", "Hf4 | -1.21 1.03 -1.61 | 0.05 -0.02 0.01 | 0.14 0.00 | 2.68 2.62", "O1 | -0.58 2.59 -0.25 | -0.02 0.05 -0.01 | 0.02 0.00 | -1.40 -1.41", "O2 | -2.46 -0.43 -0.93 | -0.05 0.03 0.00 | 0.01 0.00 | -1.35 -1.36", "O3 | -0.51 -0.07 2.63 | -0.02 0.01 0.04 | 0.03 0.00 | -1.40 -1.40", "O4 | 0.36 -0.07 -2.67 | 0.03 -0.01 -0.07 | 0.03 0.00 | -1.40 -1.41", "O5 | -2.93 2.14 -1.93 | -0.02 0.01 0.00 | 0.01 0.00 | -1.36 -1.36", "O6 | 1.33 2.14 3.34 | 0.00 -0.01 -0.01 | 0.00 0.00 | -1.36 -1.36", "O7 | 2.19 -3.12 -1.94 | -0.01 0.02 -0.01 | 0.00 0.00 | -1.36 -1.37"]}, "curves_in_HSE06": {"columns": "x | Q in u½Å | the cell's energy in eV above its own minimum, of C_O(-1) | of C_O(-2). Brackets mark a point that the curve leaves out, as one charge's electrons are changing their state there or before it, and a dash one that wasn't obtained.", "points": ["-2.00 | -4.92 | 2.596 | 5.704", "-1.46 | -3.59 | 1.397 | 3.957", "-0.95 | -2.34 | 0.597 | 2.552", "-0.46 | -1.12 | 0.138 | 1.453", "0.00 | 0.00 | 0.000 | 0.699", "0.25 | 0.62 | 0.042 | 0.397", "0.50 | 1.23 | 0.169 | 0.178", "0.75 | 1.85 | 0.381 | 0.045", "1.00 | 2.46 | 0.678 | 0.000", "1.44 | 3.55 | 1.407 | 0.145", "1.89 | 4.67 | (2.414) | 0.607", "2.35 | 5.79 | – | 1.408", "2.82 | 6.95 | – | 2.609"]}, "host_crystal": {"primitive_cell_Å": ["5.1136 0.0000 -0.0068", "0.0000 5.1816 0.0000", "-0.8647 0.0000 5.2237"], "supercell_matrix": [[-1, 2, -1], [1, 2, 1], [2, -1, -1]], "nearest_image_Å": 12.4, "means_over_directions_in_r²SCAN": {"optical_permittivity": 4.55, "static_permittivity": 17.6, "mean_longitudinal_optical_phonon_meV": 83}, "masses_of_one_band_and_valley_in_HSE06": {"electron": {"density_of_states": 1.6, "harmonic_mean": 1.3}, "hole": {"density_of_states": 3.1, "harmonic_mean": 2.7}}}, "notes_on_the_results": {"notes_with_values_in_HSE06_unless_they_name_another_method": ["C_O(-1) is never the lowest charge (a negative U), by at least 0.00 eV: +1 and -2 are equal at 2.99 eV from the valence band's edge, though their lowest states and its own aren't all on one kind of site."]}, "run_times": ["HSE06 relaxation and search for lower electronic states in our DFT code, 3 runs (144 atoms): 31 to 38 s each on one H100.", "HSE06 in our DFT code: both charges' relaxations, the points of both curves, and the searches for lower electronic states (144 atoms): 312 s on one H100.", "HSE06 relaxation of the perfect supercell, and band edges in the primitive cell, in our DFT code (144 atoms): 19 s on one H200.", "HSE06 electron–phonon couplings with the band edges in our DFT code (144 atoms): 192 s on one H100.", "DD-r²SCAN in our DFT code: both charges' relaxations, the points of both curves, and the searches for lower electronic states (144 atoms): 346 s on one H100.", "DD-r²SCAN relaxation of the perfect supercell, and band edges in the primitive cell, in our DFT code (144 atoms): 17 s on one H200.", "HISS in our DFT code: both charges' relaxations, the points of both curves, and the searches for lower electronic states (144 atoms): 355 s on one H100.", "HISS relaxation of the perfect supercell, and band edges in the primitive cell, in our DFT code (144 atoms): 49 s on one H200.", "r²SCAN in our DFT code: both charges' relaxations, the points of both curves, and the searches for lower electronic states (144 atoms): 880 s on 32 vCPUs (AMD EPYC).", "r²SCAN relaxation of the perfect supercell, and band edges in the primitive cell, in our DFT code (144 atoms): 20 s on 32 vCPUs (AMD EPYC)."]}